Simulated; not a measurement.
{"formula": "NbCo2Ni", "space_group": "R-3m", "property": "orbital make-up of the electronic states", "method": {"name": "r²SCAN, with Löwdin's projections of the states", "program": "our DFT code", "known_error": "In our tests on 61 crystals, our DFT code and VASP agreed within 0.05 eV on a centre and 1 point on a share nine times in ten, but another choice of orbitals often changes a share by 10 to 60% of itself, and typically moves a centre by 0.1 eV, or by 0.3 for an early metal's d and 0.7 for a metal's p."}, "notes": ["Our DFT code projects the states on free atoms' orbitals, made orthogonal by Löwdin's method, and our own script averages over energy, so counts and shares are approximate.", "A shell's centre is the mean energy of the middle 80% of its filled states, over all its element's atoms, and its marks are the means around their 10% and 90% points. Its count includes its share of the bonds, so a formally empty shell has one too.", "Energies are from the Fermi level, and states are counted down to −12 eV, or −17 for Nb 4d. A shell may have gaps between its marks, so its centre is a mean and needn't be a level. Weight in a distant band can pull a mark far out, and the centre too.", "Densities of states are of both spins, and are converged to about 5%, except beside narrow peaks and in dips. Those at the Fermi level are averaged over about 0.1 eV, so beside a steep edge they take in its tail.", "The rest of the states lies in shells that aren't named, such as most elements' outer s, or in no orbital, as between the atoms. Most metals' empty p shells aren't projected on, so their neighbours' counts and shares take in part of that weight.", "The remaining notes are on the crystal's structure and ground state.", "r²SCAN puts the magnetic metals Cr, Fe and Co too low in energy beside many of their compounds, so one that has been made can seem unstable, most of all where that element is among its competing phases.", "r²SCAN can give a metal moments that are too large, or that the real one lacks, and can choose the wrong order."], "caution": "The crystal's structure or ground state is in some doubt; see the notes after the results.", "structure": {"cell": {"a": 5.143, "c": 18.678}, "sites": [["Nb", "3a", 0, 0, 0], ["Nb", "6c", 0, 0, 0.2159], ["Co", "18h", 0.1573, 0.8427, 0.5564], ["Ni", "9e", 0.5, 0, 0]], "relaxed_in": "r²SCAN", "starting_structure": "a guess, made by putting other elements into another crystal's structure, and relaxing or resizing it with learned potentials"}, "values": {"filled_shells": {"Nb 4d": {"electrons_per_atom": 4.4, "centre_eV": -3.32, "lower_mark_eV": -5.2, "upper_mark_eV": -1.2}, "Co 3d": {"electrons_per_atom": 7.9, "centre_eV": -2.14, "lower_mark_eV": -4.1, "upper_mark_eV": -0.8}, "Ni 3d": {"electrons_per_atom": 8.8, "centre_eV": -2.37, "lower_mark_eV": -4.1, "upper_mark_eV": -1.0}}, "states_at_the_fermi_level_per_eV_per_atom": 0.48, "mean_states_per_eV_per_atom_in_ranges_from_the_fermi_level": {"−1.5 to 0 eV": 1.44, "−0.3 to 0 eV": 0.44, "0 to 0.3 eV": 0.56, "0 to 1.5 eV": 0.92}, "shares_at_the_fermi_level_percent": {"Co 3d": 54, "Ni 3d": 25, "Nb 4d": 10, "the rest": 11}, "states_at_the_fermi_level_per_eV_per_atom_of_its_element": {"Nb 4d": 0.19, "Co 3d": 0.51, "Ni 3d": 0.48}}, "ground_state": {"method": "r²SCAN", "program": "our DFT code", "energy_above_hull_meV_per_atom": 14, "magnetic_order": "ferromagnetic", "kind_of_order_is_decided_in_this_method": false}, "notes_on_the_results": {"notes": ["Within 1.5 eV of the Fermi level the density of states, per eV and atom and averaged over about 0.1 eV, is highest (2.37) at −1.30 eV. Within 1.5 eV of the Fermi level it is lowest (0.39) at −0.15 eV.", "The remaining notes are on the crystal's structure and ground state.", "The magnetic order is undecided, since the lowest states are too close to rank with confidence."]}, "run_times": {"this_property": ["Our DFT code, r²SCAN single point with density of states (12 atoms, 8×8×8 k-mesh, 15×15×15 k-mesh for the density of states, spin-polarised): 2.0 min on 16 vCPUs (AMD EPYC)."]}}